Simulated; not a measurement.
{"formula": "MgHf2FeIr2Al2", "space_group": "P-4m2", "property": "Mössbauer parameters", "of": {"nucleus": "193Ir"}, "method": {"name": "r²SCAN", "program": "dft", "known_error": "These runs use the DFT code's usual PAW data, as the ground state did."}, "notes": ["The hyperfine field rests on the calculated magnetic order, leaves out its orbital and dipolar parts, which can be as large, and isn't given as a value. It has hardly been tested at this nucleus, and may be several times off.", "Spin–orbit coupling is left out, which can move the gradients at and beside Hf and Ir. In our tests it moved some heavy elements' by next to nothing, and Bi's in Bi₂Se₃ by over half.", "The gradients are those of the magnetic state, whose order, uneven filling of the orbitals or slight distortion can give a site a gradient or an asymmetry that the structure's symmetry forbids.", "The remaining notes are on the crystal's structure and ground state.", "r²SCAN puts the magnetic metals Cr, Fe and Co too low in energy beside many of their compounds, so one that has been made can seem unstable, most of all where that element is among its competing phases.", "r²SCAN can give a metal moments that are too large, or that the real one lacks, and can choose the wrong order."], "values": {"sites": {"Ir1": {"isomer_shift_mm_per_s": 0.82, "quadrupole_splitting_mm_per_s": 0.88, "Vzz_1e21_V_per_m2": 5.71, "asymmetry": 0, "Vzz_axis": "along c", "contact_hyperfine_field_T": null}, "Ir2": {"isomer_shift_mm_per_s": 1.22, "quadrupole_splitting_mm_per_s": -1.39, "Vzz_1e21_V_per_m2": -9.04, "asymmetry": 0, "Vzz_axis": "along c", "contact_hyperfine_field_T": null}}, "mean_isomer_shift_mm_per_s": 1.02}, "structure": {"cell": {"a": 4.44, "c": 6.387}, "sites": [["Mg", "1a", 0, 0, 0], ["Hf", "2g", 0, 0.5, 0.2615], ["Fe", "1c", 0.5, 0.5, 0.5], ["Ir", "1b", 0.5, 0.5, 0], ["Ir", "1d", 0, 0, 0.5], ["Al", "2g", 0, 0.5, 0.7379]], "relaxed_in": "r²SCAN", "starting_structure": "a calculated one from the Open Quantum Materials Database"}, "ground_state": {"method": "r²SCAN", "program": "dft", "energy_above_hull_meV_per_atom": 88, "magnetic_order": "antiferromagnetic"}, "notes_on_the_results": {"notes": ["The parameters are for atoms at rest. Velocities are for the γ ray of 73 keV. The splitting has the sign of eQVzz, for the ground level's tabulated quadrupole moment Q of +751 mb (Stone, IAEA, INDC(NDS)-0833, 2021). A site's number counts its element's sites in the structure's order.", "At Ir1 the calculation gives a contact hyperfine field of size 6.0 T.", "At Ir2 the calculation gives a contact hyperfine field of zero.", "By Löwdin's projections in the DFT code, Ir1's d orbitals hold 8.09 electrons, and dxy + dx²−y² − (dxz + dyz)/2 − dz² is +0.04, with z along the axis of Vzz; Ir2's d orbitals hold 8.02 electrons, and dxy + dx²−y² − (dxz + dyz)/2 − dz² is −0.04, with z along the axis of Vzz. These counts move charge from anions to cations, so they compare only between sites with like neighbours, and to about 0.03 electron. A positive imbalance makes Vzz more positive, but uneven p orbitals, which aren't counted, often outweigh it.", "The isomer shift is against Ir metal, from the density at the nucleus by a straight line that is fitted to the measured shifts of 7 sites. So few sites make the known error itself unsure, and five of them are complex ions, which we calculated in salts of our own choice."]}, "run_times": {"this_property": ["r²SCAN single point with electric field gradients (16 atoms, 686 k-points, spin-polarised): 77 s on 16 vCPUs (AMD EPYC).", "r²SCAN single point with electric field gradients on a coarser k-mesh as a check (16 atoms, 360 k-points, spin-polarised): 5.5 min on 4 vCPUs (Intel Xeon).", "r²SCAN single point (16 atoms, 360 k-points, spin-polarised): 64 s on 16 vCPUs (AMD EPYC).", "Together these used 60 vCPU-minutes."]}}